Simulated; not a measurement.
{"formula": "Mg3Rh2IrIn3", "space_group": "P-62m", "property": "Mössbauer parameters", "of": {"nucleus": "193Ir"}, "method": {"name": "r²SCAN", "program": "dft", "known_error": "These runs use's own PAW data, which differ from the ground state's."}, "notes": ["Spin–orbit coupling is left out, which can move the gradients at and beside Ir and In. In our tests it moved some heavy elements' by next to nothing, and Bi's in Bi₂Se₃ by over half.", "The line was fitted to shifts from −2.26 to +0.26 mm/s, so one outside that range may be further off."], "structure": {"cell": {"a": 7.589, "c": 3.15}, "sites": [["Mg", "3f", 0.279, 0, 0], ["Rh", "2c", "1/3", "2/3", 0], ["Ir", "1b", 0, 0, 0.5], ["In", "3g", 0.62, 0, 0.5]], "relaxed_in": "r²SCAN", "starting_structure": "a calculated one from the Alexandria database"}, "values": {"sites": {"Ir": {"isomer_shift_mm_per_s": 0.29, "quadrupole_splitting_mm_per_s": -0.41, "Vzz_1e21_V_per_m2": -2.67, "asymmetry": 0, "Vzz_axis": "along c"}}}, "ground_state": {"method": "r²SCAN", "program": "dft", "energy_above_hull_meV_per_atom": 75, "magnetic_order": "none"}, "notes_on_the_results": {"notes": ["The parameters are for atoms at rest. Velocities are for the γ ray of 73 keV. The splitting has the sign of eQVzz, for the ground level's tabulated quadrupole moment Q of +751 mb (Stone, IAEA, INDC(NDS)-0833, 2021).", "By Löwdin's projections in the DFT code, Ir's d orbitals hold 8.60 electrons, and dxy + dx²−y² − (dxz + dyz)/2 − dz² is +0.07, with z along the axis of Vzz. These counts move charge from anions to cations, so they compare only between sites with like neighbours, and to about 0.03 electron. A positive imbalance makes Vzz more positive, but uneven p orbitals, which aren't counted, often outweigh it.", "The isomer shift is against Ir metal, from the density at the nucleus by a straight line that is fitted to the measured shifts of 7 sites. So few sites make the known error itself unsure, and five of them are complex ions, which we calculated in salts of our own choice."]}, "run_times": {"this_property": ["r²SCAN single point with electric field gradients (9 atoms, 3,146 k-points): 82 s on 4 vCPUs (Intel Xeon).", "r²SCAN single point with electric field gradients on a coarser k-mesh as a check (9 atoms, 1,620 k-points): 27 s on 4 vCPUs (AMD EPYC).", "r²SCAN single point (9 atoms, 784 k-points): 29 s on 4 vCPUs (AMD EPYC).", "Together these used 9.2 vCPU-minutes."]}}